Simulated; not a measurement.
{"formula": "Sr3AgSbO6", "space_group": "R-3c", "property": "electric field gradients and quadrupole couplings", "method": {"name": "r²SCAN", "program": "dft", "known_error": "In our tests on 74 crystals, 83 quadrupole couplings of various elements lay typically 10% from the measured ones, and within 25% four times in five, though small ones can be far off."}, "notes": ["The gradients are for atoms at rest. Vzz is the tensor's principal value of largest size. A coupling is the size of eQVzz/h, for the isotope's tabulated quadrupole moment Q (Stone, IAEA, INDC(NDS)-0833, 2021).", "Spin–orbit coupling is left out, which can move the gradients at and beside Sb. In our tests it moved some heavy elements' by next to nothing, and Bi's in Bi₂Se₃ by over half.", "The remaining notes are on the crystal's structure and ground state.", "r²SCAN puts Cu's and Ag's filled d levels too high, so such a compound's gap is typically 0.8 to 1.5 eV too narrow, and can close."], "values": {"sites": {"Ag": {"Vzz_1e21_V_per_m2": -8.4, "asymmetry": 0.0}, "Sr": {"Vzz_1e21_V_per_m2": -5.98, "asymmetry": 0.28, "isotope": "87Sr", "quadrupole_coupling_size_MHz": 44.1, "highest_NQR_line_MHz": 7.31}, "Sb": {"Vzz_1e21_V_per_m2": 1.49, "asymmetry": 0.0, "Vzz_axis": "along c", "isotope": "121Sb", "quadrupole_coupling_size_MHz": 19.6, "highest_NQR_line_MHz": 5.89}, "O": {"Vzz_1e21_V_per_m2": 6.65, "asymmetry": 0.48, "isotope": "17O", "quadrupole_coupling_size_MHz": 4.12, "highest_NQR_line_MHz": 1.19}}}, "structure": {"cell": {"a": 9.722, "c": 11.971}, "sites": [["Ag", "6a", 0, 0, 0.25], ["Sr", "18e", 0.348, 0, 0.25], ["Sb", "6b", 0, 0, 0], ["O", "36f", 0.0246, 0.1811, 0.4048]], "relaxed_in": "r²SCAN", "starting_structure": "a guess, made by putting other elements into another crystal's structure, and relaxing or resizing it with learned potentials"}, "ground_state": {"method": "r²SCAN", "program": "dft", "energy_above_hull_meV_per_atom": 0, "magnetic_order": "none"}, "notes_on_the_results": {"notes": ["By Löwdin's projections, Sb's p orbital along the axis of Vzz holds 0.63 electrons, and the two across it 0.61 each on average. These counts move charge from anions to cations, so they compare only between sites with like neighbours, and to about 0.03 electron. In our tests an imbalance of under 0.2 electron followed the gradient poorly."]}, "run_times": {"this_property": ["r²SCAN single point with electric field gradients (22 atoms, 128 k-points): 19 s on 4 vCPUs (AMD EPYC).", "r²SCAN single point (22 atoms, 128 k-points): 30 s on 4 vCPUs (AMD EPYC).", "Together these used 3.3 vCPU-minutes."]}}